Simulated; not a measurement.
{"material": "amorphous SiO₂/largely crystalline HfO₂ with an oxide layer of 50% Eu and 50% Nb", "family": "dipole layers between amorphous silica and largely crystalline hafnia", "design": {"dopant": "Eu", "codopant": "Nb", "share": 50}, "added_cations_1e14_per_cm2": {"Eu": 3.63, "Nb": 3.63}, "method": "Learned potentials made this structure. NEP89 quenched the two films, and PET-MAD relaxed them, and then, with every mass set to 25 u, melted the middle of the stack at 5000 K, held it at 3200 K for 4.5 ps, cooled it to 1400 K in 9 ps and then to 100 K, and relaxed it. r²SCAN in VASP at 420 eV (PAW, Γ point, dipole correction) then relaxed it for up to 12 steps, towards 0.12 eV/Å. Atoms tagged 0 stayed where the potentials put them, and those tagged 2 moved as one body. A threshold shift is the vacuum step of a blank, which is the same stack with a layer of HfO₂, less this stack's. The learned potential is poor for open 4f shells, so it melted Y in place of Eu, and only the DFT relaxation tells the two apart. There Eu is trivalent, with its 4f electrons held in the core, so their levels are left out of the gap. Our DFT code has no PAW file of Eu, Gd or Yb with 4f in the core, so VASP calculated these cells. The undoped ones are our DFT code's.", "check_against_measurements": "This method missed its check: for six elements, differences between mean shifts were 0.32 V off, where 0.25 was allowed and predicting no change gives 0.44. That supports a large change's direction, and not its size. The other quantities are unchecked. No measured shift was compared for Eu. No measured shift was compared for Nb.", "limits": "There is no silicon channel, gate metal or fixed charge, and the layer was put at the interface by hand. The potentials have no explicit long-range electrostatics. PET-MAD's energies favour large dipoles more than r²SCAN's do, so it probably exaggerates differences between layers. The slab's free faces can set its gap. The melt's height is fixed by an assumed volume for each oxide, which the added thickness mostly repeats.", "note": "This is one small glass. Its step scatters from glass to glass by 0.6 to 1.2 V, depending on the layer, so only the mean of many is a prediction. A state's shares are of its weight inside VASP's PAW spheres, and another division would give other shares.", "zero_of_the_shifts": "The blank only adds HfO₂ to HfO₂, which should shift nothing, yet its vacuum step lies 0.26 ± 0.05 V from that of the stack with no layer, for an unknown cause. So the zero of these shifts is unsure by about that much, and those from the blank were mostly more negative than the measured ones. This layer's mean shift is negative from the blank and positive from the stack with no layer, so the calculation doesn't show which way it moves a threshold.", "threshold_shift_of_all_cells_V": {"mean": -0.213, "standard_error": 0.067, "cells": 127, "mean_from_the_stack_with_no_layer": 0.052}, "r2SCAN": {"vacuum_step_hafnia_less_silica_eV": -1.714, "slab_gap_eV": 3.165, "highest_filled_state_shares": {"O": 0.95, "Si": 0.01, "Hf": 0.0, "Eu": 0.03, "Nb": 0.01}, "lowest_empty_state_shares": {"O": 0.1, "Si": 0.0, "Hf": 0.05, "Eu": 0.02, "Nb": 0.83}, "threshold_shift_V": -0.147, "largest_force_left_eV_per_angstrom": 0.31, "dopants": {"Eu": {"effective_coordination_number": 5.16, "oxygen_bond_angstrom": 2.3, "share_of_its_oxygens_on_Si": 0.23, "share_of_its_oxygens_on_Hf": 0.73}, "Nb": {"effective_coordination_number": 4.84, "oxygen_bond_angstrom": 1.957, "share_of_its_oxygens_on_Si": 0.22, "share_of_its_oxygens_on_Hf": 0.5}}, "Si_O_Si_bridges": 43, "oxygens_on_one_Si": 10, "O_O_bonds": 0}, "structure_from_the_learned_potentials": {"cell_angstrom": [10.5, 10.5, 29.0], "elements": "O O O O Si O Si O O O O O Si O O Si Si Si O Si Si O O O Si O Si O O Si O O O Si O O O O O Si Si O O Si O O O O O Si Si O O O O O O Si Si O Si O O O Si Si O O Si O O Si O Hf Hf O O O O O O O O O O O O Hf O O Hf Hf O O O Hf Hf O O Hf O Hf Hf O Hf Hf Hf Hf O O Hf O Hf O O O O O O O O O O Hf O O O O Hf Hf Hf Hf O O O O Hf O Hf O O Hf O O Eu Eu O Eu O Eu O Nb Nb O O O O Nb O O O O O O O O Nb O", "tags": "010011110010000101000110111100010010000011101100100010111111000110101101212112222211122112221222111211121121112222121111211121222112122222212111111111111111111111111111", "positions_angstrom": [[7.958, 3.794, 7.424], [6.173, 8.447, 9.736], [5.118, 6.359, 5.124], [9.864, 5.05, 5.873], [2.995, 9.435, 9.437], [2.006, 3.886, 12.017], [3.405, 4.554, 12.424], [4.467, 2.245, 18.342], [9.252, 0.925, 7.575], [0.346, 1.408, 5.442], [3.344, 3.921, 9.018], [6.62, 9.999, 7.438], [1.799, 3.466, 8.386], [5.679, 4.941, 7.212], [5.818, 0.955, 5.265], [0.157, 8.073, 11.997], [1.825, 1.175, 6.12], [5.943, 8.417, 12.779], [1.164, 7.209, 6.33], [4.845, 2.131, 5.815], [5.746, 4.946, 5.58], [6.053, 3.488, 9.479], [4.531, 3.759, 11.462], [1.703, 10.051, 6.125], [0.737, 3.247, 11.296], [3.446, 5.996, 11.688], [6.429, 6.927, 10.251], [5.283, 5.851, 9.818], [5.318, 7.782, 7.453], [0.31, 5.913, 6.904], [3.46, 8.271, 5.779], [4.309, 8.113, 13.028], [8.858, 8.914, 8.604], [5.643, 9.071, 8.387], [3.352, 8.281, 10.515], [2.117, 8.838, 8.204], [7.311, 4.863, 5.115], [4.976, 3.59, 5.063], [1.847, 2.175, 7.408], [2.095, 8.552, 6.605], [9.218, 7.434, 9.191], [0.182, 3.994, 14.212], [7.7, 0.626, 9.824], [9.296, 1.217, 5.946], [3.117, 2.055, 15.592], [0.873, 3.225, 9.676], [4.357, 10.012, 8.704], [9.771, 6.56, 7.93], [7.906, 6.58, 9.682], [6.4, 3.652, 7.896], [5.002, 7.804, 5.853], [8.697, 2.614, 5.369], [10.234, 7.547, 10.492], [8.28, 0.032, 5.396], [0.695, 1.69, 11.766], [2.37, 10.462, 17.254], [3.658, 4.686, 13.977], [8.902, 0.057, 8.92], [2.189, 0.742, 15.75], [5.691, 1.911, 14.04], [6.719, 10.214, 5.8], [3.318, 1.574, 5.542], [5.481, 2.404, 7.325], [0.282, 9.685, 11.986], [0.764, 0.312, 10.94], [8.514, 4.124, 5.927], [2.268, 0.091, 10.309], [6.064, 8.851, 5.176], [4.673, 4.33, 9.92], [6.421, 7.141, 11.847], [1.253, 4.799, 7.637], [3.189, 7.552, 11.959], [6.235, 2.345, 22.113], [6.415, 7.72, 17.717], [7.7, 2.342, 23.506], [8.03, 5.322, 13.968], [2.38, 7.589, 19.631], [0.982, 5.845, 22.116], [0.983, 9.349, 22.113], [0.985, 2.348, 22.123], [8.958, 9.358, 21.915], [3.746, 7.599, 23.872], [4.807, 4.082, 20.241], [7.323, 9.694, 17.735], [6.61, 5.845, 18.352], [6.552, 4.09, 23.935], [3.71, 9.359, 21.916], [8.625, 9.697, 19.487], [4.829, 0.499, 20.244], [3.745, 4.097, 23.882], [5.122, 7.593, 22.406], [7.705, 5.842, 23.504], [1.553, 4.521, 16.759], [1.308, 7.598, 23.925], [8.961, 2.346, 21.924], [5.116, 0.595, 22.405], [0.852, 0.459, 18.581], [7.738, 7.271, 16.356], [9.685, 3.563, 17.773], [10.366, 0.598, 22.408], [10.097, 0.643, 20.306], [3.57, 5.992, 19.879], [3.543, 9.19, 19.912], [6.558, 7.593, 23.931], [0.783, 4.517, 18.646], [3.701, 9.044, 16.294], [7.705, 9.346, 23.502], [0.15, 3.209, 15.977], [10.391, 9.067, 18.576], [7.81, 7.879, 19.5], [2.455, 5.845, 23.502], [6.232, 9.344, 22.116], [2.453, 2.346, 23.51], [8.992, 4.097, 23.879], [2.275, 4.358, 20.009], [1.301, 0.595, 23.934], [6.92, 8.187, 14.086], [1.44, 2.407, 18.675], [4.891, 7.56, 20.328], [9.998, 4.067, 20.27], [8.992, 0.594, 23.88], [4.049, 5.363, 18.088], [5.002, 0.177, 16.301], [8.892, 2.39, 19.561], [6.549, 0.595, 23.931], [4.72, 9.173, 18.244], [3.743, 0.598, 23.878], [1.304, 4.099, 23.937], [10.37, 7.598, 22.403], [3.184, 2.397, 19.871], [5.687, 4.028, 18.311], [10.369, 4.094, 22.411], [7.939, 2.398, 12.58], [8.959, 5.848, 21.919], [8.997, 7.599, 23.872], [3.712, 5.843, 21.919], [2.454, 9.35, 23.5], [3.71, 2.35, 21.924], [5.117, 4.091, 22.41], [8.845, 2.542, 15.127], [6.234, 5.841, 22.12], [5.806, 0.561, 18.397], [9.394, 0.995, 18.016], [7.395, 3.66, 19.415], [3.486, 5.476, 15.959], [6.506, 1.319, 11.453], [5.205, 3.959, 16.262], [8.392, 5.736, 19.638], [4.855, 7.417, 16.281], [8.486, 0.538, 16.148], [6.114, 9.904, 12.233], [0.146, 7.73, 16.931], [8.936, 3.673, 13.443], [0.648, 1.249, 15.869], [2.014, 7.713, 16.58], [10.28, 6.323, 18.432], [1.649, 7.612, 12.468], [5.1, 2.101, 15.672], [10.066, 6.511, 15.626], [9.772, 9.106, 15.993], [2.677, 10.019, 14.833], [9.882, 3.994, 11.765], [10.31, 0.271, 9.682], [7.429, 0.848, 19.723], [2.318, 0.377, 19.966], [6.691, 1.895, 17.037], [8.446, 7.052, 14.587], [9.563, 7.633, 13.112]]}, "structure_after_r2SCAN": {"cell_angstrom": [10.5, 10.5, 29.0], "elements": "O O O O Si O Si O O O O O Si O O Si Si Si O Si Si O O O Si O Si O O Si O O O Si O O O O O Si Si O O Si O O O O O Si Si O O O O O O Si Si O Si O O O Si Si O O Si O O Si O Hf Hf O O O O O O O O O O O O Hf O O Hf Hf O O O Hf Hf O O Hf O Hf Hf O Hf Hf Hf Hf O O Hf O Hf O O O O O O O O O O Hf O O O O Hf Hf Hf Hf O O O O Hf O Hf O O Hf O O Eu Eu O Eu O Eu O Nb Nb O O O O Nb O O O O O O O O Nb O", "tags": "010011110010000101000110111100010010000011101100100010111111000110101101212112222211122112221222111211121121112222121111211121222112122222212111111111111111111111111111", "positions_angstrom": [[7.958, 3.794, 7.424], [6.151, 8.428, 9.734], [5.118, 6.359, 5.124], [9.864, 5.05, 5.873], [2.988, 9.404, 9.446], [1.755, 4.169, 11.708], [3.23, 4.427, 12.275], [3.936, 1.66, 17.927], [9.252, 0.925, 7.575], [0.346, 1.408, 5.442], [3.33, 3.965, 8.934], [6.62, 9.999, 7.438], [1.799, 3.466, 8.386], [5.679, 4.941, 7.212], [5.818, 0.955, 5.265], [0.139, 8.042, 11.938], [1.825, 1.175, 6.12], [5.85, 8.543, 12.785], [1.164, 7.209, 6.33], [4.845, 2.131, 5.815], [5.746, 4.946, 5.58], [6.021, 3.501, 9.465], [4.342, 3.656, 11.309], [1.703, 10.051, 6.125], [0.581, 3.231, 11.179], [3.576, 5.979, 11.932], [6.427, 6.946, 10.32], [5.278, 5.856, 9.893], [5.318, 7.782, 7.453], [0.31, 5.913, 6.904], [3.46, 8.271, 5.779], [4.225, 8.179, 13.121], [8.858, 8.914, 8.604], [5.643, 9.071, 8.387], [3.35, 8.259, 10.553], [2.117, 8.838, 8.204], [7.311, 4.863, 5.115], [4.976, 3.59, 5.063], [1.847, 2.175, 7.408], [2.095, 8.552, 6.605], [9.216, 7.436, 9.183], [-0.082, 3.529, 13.942], [7.543, 0.599, 9.681], [9.296, 1.217, 5.946], [2.48, 1.513, 15.206], [0.809, 3.108, 9.578], [4.357, 10.012, 8.704], [9.771, 6.56, 7.93], [7.912, 6.606, 9.759], [6.4, 3.652, 7.896], [5.002, 7.804, 5.853], [8.697, 2.614, 5.369], [10.293, 7.564, 10.412], [8.28, 0.032, 5.396], [0.755, 1.713, 11.758], [1.826, 9.853, 16.82], [3.372, 4.036, 13.789], [8.839, 0.061, 8.907], [1.601, 0.157, 15.34], [5.173, 1.54, 13.62], [6.719, 10.214, 5.8], [3.318, 1.574, 5.542], [5.481, 2.404, 7.325], [0.314, 9.657, 11.984], [0.738, 0.319, 10.945], [8.514, 4.124, 5.927], [2.217, 0.07, 10.261], [6.064, 8.851, 5.176], [4.639, 4.349, 9.854], [6.376, 7.229, 11.922], [1.253, 4.799, 7.637], [3.168, 7.527, 12.006], [5.647, 1.726, 21.684], [5.867, 7.155, 17.306], [7.112, 1.724, 23.077], [7.844, 5.236, 13.566], [1.828, 7.017, 19.149], [0.394, 5.226, 21.687], [0.394, 8.731, 21.684], [0.397, 1.729, 21.694], [8.37, 8.739, 21.486], [3.158, 6.98, 23.443], [4.25, 3.455, 19.855], [6.759, 9.118, 17.297], [6.012, 5.286, 17.965], [5.964, 3.472, 23.506], [3.121, 8.74, 21.488], [8.079, 9.142, 18.995], [4.25, -0.088, 19.811], [3.156, 3.478, 23.454], [4.534, 6.974, 21.977], [7.116, 5.223, 23.076], [1.002, 3.981, 16.478], [0.719, 6.979, 23.496], [8.372, 1.727, 21.495], [4.528, -0.024, 21.976], [0.3, -0.103, 18.119], [7.168, 6.693, 15.958], [9.169, 2.925, 17.423], [9.778, -0.021, 21.979], [9.54, 0.056, 19.862], [2.971, 5.423, 19.487], [2.994, 8.613, 19.472], [5.969, 6.974, 23.502], [0.251, 3.848, 18.322], [3.262, 8.543, 15.788], [7.117, 8.728, 23.073], [-0.312, 2.61, 15.624], [9.91, 8.48, 18.196], [7.289, 7.324, 19.035], [1.866, 5.226, 23.073], [5.644, 8.726, 21.687], [1.865, 1.728, 23.081], [8.404, 3.478, 23.45], [1.744, 3.719, 19.649], [0.712, -0.024, 23.505], [6.879, 8.554, 14.082], [0.944, 1.803, 18.226], [4.303, 6.965, 19.91], [9.439, 3.407, 19.885], [8.403, -0.024, 23.451], [3.494, 4.776, 17.747], [4.471, -0.34, 15.846], [8.318, 1.768, 19.114], [5.961, -0.024, 23.502], [4.17, 8.631, 17.804], [3.154, -0.021, 23.45], [0.716, 3.48, 23.508], [9.781, 6.979, 21.974], [2.661, 1.769, 19.453], [5.13, 3.468, 17.96], [9.78, 3.476, 21.982], [7.497, 2.402, 12.23], [8.371, 5.229, 21.49], [8.408, 6.98, 23.443], [3.124, 5.224, 21.49], [1.865, 8.731, 23.071], [3.121, 1.731, 21.495], [4.528, 3.473, 21.981], [8.408, 2.208, 14.759], [5.645, 5.222, 21.691], [5.266, -0.009, 17.951], [8.81, 0.329, 17.588], [6.84, 3.047, 18.978], [2.902, 5.007, 15.649], [6.062, 1.353, 11.099], [4.716, 3.42, 15.96], [7.837, 5.138, 19.223], [4.377, 6.899, 15.87], [7.812, -0.022, 15.566], [5.906, 9.932, 12.04], [-0.187, 7.092, 16.737], [8.623, 3.524, 13.148], [0.044, 0.604, 15.508], [1.643, 7.128, 16.206], [9.844, 5.715, 18.146], [1.601, 7.488, 12.406], [4.501, 1.635, 15.249], [9.666, 5.924, 15.4], [9.243, 8.387, 15.655], [2.099, 9.468, 14.398], [9.634, 3.855, 11.485], [10.17, 0.319, 9.786], [6.858, 0.244, 19.294], [1.748, -0.24, 19.511], [6.162, 1.295, 16.598], [8.256, 6.96, 14.399], [9.471, 7.563, 12.945]]}, "run_times": ["melt and quench of 2 cells with the learned potential PET-MAD, 64 runs (168 atoms): 2,501 to 6,194 s each on 4 vCPUs (AMD EPYC, Intel Xeon).", "r²SCAN relaxation in VASP, 128 runs (168 atoms): 1,434 to 18,487 s each on 16 vCPUs (AMD EPYC, Intel Xeon).", "HSE06 single point in VASP, 4 runs (168 atoms): 1,682 to 2,807 s each on 16 vCPUs (AMD EPYC, Intel Xeon)."]}